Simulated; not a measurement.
{"formula": "LaInBr4", "space_group": "R-3m", "property": "refractive index and optical absorption", "method": {"name": "r²SCAN+rVV10 by independent particles, moved to HSE06's gap, without excitons, local fields, phonons or spin–orbit coupling", "program": "dft", "known_error": "In our tests on 54 crystals with direct gaps over 1.2 eV, it missed the refractive index measured below the gap by 3% on average, while Abbe numbers were about a quarter too high, and absorption near the edge was often only half the measured."}, "notes": ["r²SCAN+rVV10 misplaces the f levels of La, so the transitions from or to them are unreliable.", "The onsets share the error of HSE06's gap. In our tests on 31 oxides and halides of Zn, Cd, Ga, In, Ge, Sn or Sb, HSE06's gap was nearly always narrower than the measured one, by 0.55 eV on average.", "Coordinates of k are in the reciprocal axes of the conventional cell.", "The remaining notes are on the crystal's structure and ground state.", "The gap of a halide in r²SCAN+rVV10 is typically 25 to 35% too narrow, by our tests."], "caution": "Some of these results are doubtful; see the notes after them.", "values": {"refractive_index_at_long_wavelengths": 2.06, "electronic_permittivity": 4.26, "refractive_index_at_589_nm": 2.15, "refractive_index_at_589_nm_by_polarisation": {"across c": 2.12, "along c": 2.22}, "birefringence_at_long_wavelengths": 0.078, "birefringence_at_589_nm": 0.104, "abbe_number": 16, "onset_of_direct_absorption_at_1_per_μm_eV": 3.66, "onset_above_band_gap_eV": 0.06, "onset_of_direct_absorption_at_10_per_μm_eV": 4.11, "direct_absorption_at_589_nm_per_μm": 0, "efficiency_of_an_ideal_solar_cell_0.5_μm_thick_by_direct_absorption_percent": 0.7}, "structure": {"cell": {"a": 5.285, "c": 25.46}, "sites": [["La", "3a", 0, 0, 0], ["In", "3b", 0, 0, 0.5], ["Br", "6c", 0, 0, 0.1147], ["Br", "6c", 0, 0, 0.3638]], "relaxed_in": "r²SCAN+rVV10", "starting_structure": "a calculated one from the Alexandria database"}, "ground_state": {"method": "r²SCAN+rVV10", "program": "dft", "energy_above_hull_meV_per_atom": 78, "magnetic_order": "none"}, "notes_on_the_results": {"notes": ["Every transition is moved up by 0.89 eV, which makes the least direct gap 3.63 eV, as in HSE06. The band gap in HSE06 is 3.60 eV, and without phonons nothing is absorbed between the two.", "The transition across r²SCAN+rVV10's least direct gap, at a point near k = (0.37, 0.21, 0.42), is weak: its Kane energy 2|p|²/m is 0.03 eV, as a mean over polarisations (0.05 across c and 0.00 along c). That is summed over the 2 transitions within about 0.03 eV of the lowest. The first transition at that point whose mean Kane energy is 1 eV or more lies 0.60 eV higher.", "The polarisations' onsets lie close together: their spread, from where one reaches 1 per μm to where all do, is 0.02 eV.", "Up to 11 eV, the mean ε₂, smoothed by 0.1 eV, has peaks of 3.7 at 4.4 eV, 5.7 at 5.7 eV and 7.2 at 6.7 eV.", "Spin–orbit coupling, which is left out, narrows the band gap by 0.08 eV, and may move the onsets by as much.", "The remaining notes are on the crystal's structure and ground state.", "The crystal's relaxation began in space group C2/m with 6 atoms in the primitive cell, and ended within 0.03 Å of the higher symmetry of space group R-3m.", "The crystal's strongest bonds, judged by their lengths, formed layers before its relaxation, and now form a three-dimensional network."]}, "run_times": {"this_property": ["HSE06 single point with band energies (6 atoms, 49 k-points, bands at 5 k-points): 9 s on 16 vCPUs (Intel Xeon).", "r²SCAN+rVV10 single point with independent-particle optics (6 atoms, 108 k-points, 74 bands, k·p interpolation between the k-points): 48 s on 4 vCPUs (Intel Xeon).", "r²SCAN+rVV10 single point with independent-particle optics (6 atoms, 108 k-points, 1 k-point for the optics, 27 empty bands): 30 s on 4 vCPUs (Intel Xeon).", "Together these used 7.6 vCPU-minutes."]}}